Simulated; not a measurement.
{"formula": "MgMnF6", "space_group": "R-3", "property": "relaxed structure and formation energy", "method": {"name": "r²SCAN+U (U = 1.7 eV on Mn)", "program": "dft", "known_error": "On oxides and halides with a U in our tests, it missed measured formation enthalpies by 0.03 eV per atom and volumes by 1% on average. Its competing phases and elements may have used one too. Put on one zero, their energies agreed within 0.13 meV per atom in nine of ten, but about one magnetic run in fifty ended in another state."}, "notes": ["A learned potential took the relaxation's first steps, and DFT finished it. No distortion of lower symmetry was looked for, except any that an order of spins or orbitals brings, so the crystal may be unstable against one.", "The hull is built from a list of measured and predicted phases of these elements, in the same method. Most of those were relaxed by a learned potential and then loosely by DFT, which in a few left the potential's cell as it was.", "The energies of the metals with a U, and of O₂, F₂ and Cl₂, each have a shift that is fitted to measured formation enthalpies.", "In our tests on fluorides of Cr and Co, the method favoured the metal's higher valence by about 0.2 eV per metal atom, which bears on the energy above the hull.", "The formation energy is relative to hcp Mg, Mn's fitted energy and F₂'s fitted energy.", "Our list of phases has no other structure of this formula, so none was compared.", "The relaxed crystal is itself among the listed phases, one from the Materials Project.", "In our tests on five chlorides and bromides, the gap in r²SCAN with a U was up to 1.5 eV too narrow. We have tested no fluoride, whose gap may be several eV too narrow.", "r²SCAN+U can choose the wrong magnetic order, or give one to a crystal that really has none."], "caution": "Some of these results are doubtful; see the notes after them.", "values": {"formation_energy_eV_per_atom": -3.05, "energy_above_hull_meV_per_atom": 0, "band_gap_eV": 3.56, "gap_is_direct": true, "least_direct_gap_eV": 3.56, "density_g_per_cm3": 3.43, "volume_Å3_per_atom": 11.71, "magnetic_order": "ferromagnetic", "kind_of_order_is_decided_in_this_method": false, "net_moment_μB_per_formula_unit": 3.0, "dimensions_of_bonding": 3, "is_polar": false, "nearest_neighbours_Å": {"Mn–F": 1.81, "Mg–F": 1.98}, "neighbours": {"Mg": "6 F at 1.98 Å [MgF₆ octahedron]", "Mn": "6 F at 1.81 Å [MnF₆ octahedron]", "F": "1 Mn at 1.81 Å and 1 Mg at 1.98 Å"}, "shortest_distances_of_other_pairs_Å": {"Mg–Mn": 3.61}, "lowest_mixture_of_other_formulas": [{"formula": "MnF4", "space_group": "I4_1/a", "share_of_atoms": 0.625, "formation_energy_eV_per_atom": -2.434, "structure_is_from": "the Materials Project"}, {"formula": "MgF2", "space_group": "P4_2/mnm", "share_of_atoms": 0.375, "formation_energy_eV_per_atom": -3.849, "structure_is_from": "the Materials Project"}], "energy_above_that_mixture_meV_per_atom": -85}, "measured": ["Measured: density 3.39 g/cm³ (LiSbF6 type, X-ray density)."], "structure": {"cell": {"a": 4.965, "c": 13.161}, "sites": [["Mg", "3a", 0, 0, 0], ["Mn", "3b", 0, 0, 0.5], ["F", "18f", 0.0182, 0.3919, 0.2462]], "relaxed_in": "r²SCAN+U (U = 1.7 eV on Mn)", "before_relaxation": {"source": "a calculated one from the Materials Project", "space_group": "R-3", "cell": {"a": 4.93, "c": 13.183}, "sites": [["Mg", "3a", 0, 0, 0], ["Mn", "3b", 0, 0, 0.5], ["F", "18f", 0.0182, 0.3867, 0.2462]]}}, "notes_on_the_results": {"notes": ["The lowest orders that were compared lie within 1 meV per magnetic atom of each other, so in this method the crystal would order only below about 10 K, if at all, unless other pairs of spins couple more strongly.", "Through its 6 F, Mg shares corners with 6 Mn. Through its 6 F, Mn shares corners with 6 Mg.", "The magnetic order is undecided, since the lowest states are too close to rank with confidence.", "The gap depends on the order: in r²SCAN+U and on the same k-points, another state, with opposed spins and no net moment, has a gap that is 0.13 eV wider.", "Occupations of the d shells' natural orbitals, out of 1 for each spin, with U = 1.7 eV on Mn: Mn, majority 0.99 × 3, 0.39 × 2 and minority 0.29 × 2, 0.14, 0.13 × 2.", "The band gap is direct, at the zone-boundary point k = (0, 0.5, 1). Both edges of the gap belong to the majority spin. Here k is in the reciprocal axes of the conventional cell."]}, "run_times": {"relaxation_and_ground_state": ["r²SCAN+U single point, 6 runs (spin-polarised): from 5 s (8 atoms, 128 k-points, light settings) to 14 s (8 atoms, 8×8×8 k-mesh) on 4 vCPUs (AMD EPYC), summing to 51 s.", "r²SCAN+U single point, 3 runs (16 atoms, spin-polarised): from 4 s (64 k-points, light settings) to 13 s (256 k-points) on 16 vCPUs (AMD EPYC), summing to 23 s.", "r²SCAN+U relaxation (8 atoms, 98 k-points, spin-polarised, 7 steps): 11 s on 4 vCPUs (AMD EPYC).", "r²SCAN+U single point (8 atoms, 100 k-points, light settings): 4 s on 4 vCPUs (AMD EPYC).", "r²SCAN+U single point with band energies, 3 runs (8 atoms, 8×8×8 k-mesh, spin-polarised): from 6 s (bands at 24 k-points) to 8 s (bands at 146 k-points) on 16 vCPUs (AMD EPYC), summing to 20 s.", "Together these used 16 vCPU-minutes."]}}